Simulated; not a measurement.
{"formula": "Cd3BeTe4", "space_group": "P-43m", "property": "effective masses", "method": {"name": "r²SCAN+rVV10 without spin–orbit coupling or phonons, as the bare bands' conductivity masses, averaged over each edge's carriers at 300 K", "program": "The DFT code and BoltzTraP2 26.3.1", "known_error": "In our tests against HSE06 with spin–orbit coupling, r²SCAN's mean masses were 8% off for the electrons of 12 semiconductors and 13% off for the holes of nine, which were mostly too light."}, "notes": ["The distance to the next band is the least at one k-point, among the states within 0.1 eV of the edge.", "Spin–orbit coupling on its heavy atoms can change the masses markedly.", "Spin–orbit coupling splits a degenerate valence top, and in our tests on nine cubic crystals made the holes' density-of-states mass 1.8 times lighter.", "The remaining notes are on the crystal's structure and ground state.", "The gap in r²SCAN+rVV10 is typically 20 to 30% too narrow, by our tests.", "With spin–orbit coupling a gap in r²SCAN+rVV10 is usually too narrow, so it needn't be nearer the real one than the gap without."], "values": {"electron_mass_mₑ": 0.14, "electron_density_of_states_mass_mₑ": 0.13, "effective_density_of_conduction_states_at_300_K_per_cm3": 1.2e+18, "conduction_bottom_at": "Γ", "distance_to_the_next_conduction_band_eV": 0.8, "hole_mass_mₑ": 0.75, "hole_density_of_states_mass_mₑ": 2.7, "effective_density_of_valence_states_at_300_K_per_cm3": 1.1e+20, "valence_top_at": "Γ", "distance_to_the_next_valence_band_eV": 0.0}, "structure": {"cell": {"a": 6.294}, "sites": [["Cd", "3c", 0, 0.5, 0.5], ["Be", "1a", 0, 0, 0], ["Te", "4e", 0.2278, 0.2278, 0.2278]], "relaxed_in": "r²SCAN+rVV10", "starting_structure": "a calculated one, made by putting other elements into a structure from the Materials Project or the Crystallography Open Database and relaxing it with the learned potential PET-OMat"}, "ground_state": {"method": "r²SCAN+rVV10", "program": "dft", "energy_above_hull_meV_per_atom": 30, "magnetic_order": "none"}, "notes_on_the_results": {"notes": ["Three bands meet at the valence top."]}, "run_times": {"this_property": ["r²SCAN+rVV10 single point with band energies, 2 runs (8 atoms, 54 k-points): 5 s (bands at 1 k-point) and 8 s (bands at 19 k-points) on 4 vCPUs (AMD EPYC).", "r²SCAN+rVV10 single point with band energies, 5 runs (8 atoms, 54 k-points): from 10 s (bands at 94 k-points) to 16 s (bands at 320 k-points) on 16 vCPUs (AMD EPYC), summing to 68 s.", "BoltzTraP2, band interpolation and Boltzmann transport (8 atoms, 4 bands, 557 irreducible k-points): 13 s on 4 vCPUs (Intel Xeon).", "Together these used 20 vCPU-minutes."]}}